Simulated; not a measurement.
{"formula": "TlPd2F5", "space_group": "Imma", "property": "magnetic ordering temperature, exchange couplings and magnons", "method": {"name": "r²SCAN fit to collinear orders' energies, with a classical Monte Carlo", "program": "The DFT code and UppASD 6.0.2", "known_error": "On insulators in our tests, it came within a quarter of the measured ordering temperature for 8 of 17, and was mostly too high."}, "notes": ["These values belong to the calculated collinear order, which may well not be the real one, and another order would have others.", "The couplings are from the energies of collinear orders, with the relaxed crystal held. 15 runs were made, in cells of up to 32 atoms. The k-meshes have 36 to 72 points.", "The Curie–Weiss temperature is much rougher than an ordering temperature, and can have the wrong sign where couplings compete.", "A coupling's neighbours are the number of such pairs that an atom of its first site has, on average.", "With the same couplings, quantum spins S would have mean-field and Curie–Weiss temperatures (S + 1)/S times as large as these classical ones.", "An element's sites are numbered as they come in the structure.", "The values leave out spin–orbit coupling.", "The remaining notes are on the crystal's structure and ground state.", "r²SCAN can choose the wrong magnetic order, or give one to a crystal that really has none."], "caution": "The crystal's structure or ground state is in some doubt; see the notes after the results.", "structure": {"cell": {"a": 6.254, "b": 7.756, "c": 10.651}, "sites": [["Tl", "4e", 0, 0.25, 0.6026], ["Pd", "4a", 0, 0, 0], ["Pd", "4c", 0.25, 0.25, 0.25], ["F", "4e", 0, 0.25, 0.9114], ["F", "16j", 0.2323, 0.0708, 0.3809]], "relaxed_in": "r²SCAN", "starting_structure": "a calculated one, made by putting other elements into a structure from the Materials Project or the Crystallography Open Database and relaxing it with the learned potential PET-OMat"}, "values": {"neel_temperature_K": 43, "mean_field_temperature_K": 96, "curie_weiss_temperature_K": -59, "model_keeps_the_order": null, "magnon_bandwidth_meV": null, "mean_spins_with_what_they_induce_μB": {"Pd1": 2.0}, "chief_couplings": [{"pair": "Pd1–Pd1", "distance_Å": 3.88, "neighbours": 2, "spins": "opposed", "J_meV": -10.0}, {"pair": "Pd1–Pd1", "distance_Å": 6.18, "neighbours": 4, "spins": "opposed", "J_meV": 0.05}, {"pair": "Pd1–Pd1", "distance_Å": 6.25, "neighbours": 2, "spins": "parallel", "J_meV": -0.9}, {"pair": "Pd1–Pd1", "distance_Å": 7.29, "neighbours": 4, "spins": "parallel", "J_meV": 1.6}, {"pair": "Pd1–Pd1", "distance_Å": 7.36, "neighbours": 4, "spins": "opposed", "J_meV": -0.03}, {"pair": "Pd1–Pd1", "distance_Å": 7.76, "neighbours": 2, "spins": "parallel", "J_meV": 0.19}]}, "ground_state": {"method": "r²SCAN", "program": "dft", "energy_above_hull_meV_per_atom": 11, "magnetic_order": "antiferromagnetic"}, "notes_on_the_results": {"notes": ["They are fitted to E = −Σ J e·e over pairs of unit vectors, so a positive J favours parallel spins. There are 7 couplings, out to 7.8 Å, which take in those of longer bonds. Of the couplings, 1 is too small to tell from none, and taken as none. The fit misses the energies by 0.02 meV per spin, where those energies span 26 meV per spin.", "All of one atom's couplings add up to: Pd1 +24.7 meV. In such a sum each counts as positive where it favours this order. In the model, parallel spins lie 20 meV per spin above this order, with the structure held.", "Cooled in UppASD, the model ends in a spiral or canted state, 0.03 meV per spin below this order. That gain is 0.2% of the cooled state's energy. In that state the Pd1–Pd1 pairs at 6.25 Å that are parallel in this order have a mean cosine of +0.50, and the Pd1–Pd1 pairs at 7.29 Å that are parallel in this order have a mean cosine of +0.87. The gain is under twice what the fit misses its own energies by, so it doesn't show which state is really lower.", "In a classical Monte Carlo (UppASD) the cooled state orders at 43 K, against 96 K in mean field. That state isn't the collinear order that was calculated, but is nearly level with it and has no net moment either, so its temperatures are taken for the crystal's.", "The remaining notes are on the crystal's structure and ground state.", "Without a U, the gap in r²SCAN of a compound with moments on an open d shell can be several times too narrow."]}, "run_times": {"this_property": ["r²SCAN single point, 14 runs (spin-polarised): from 12 s (16 atoms, 72 k-points) to 89 s (32 atoms, 50 k-points) on 16 vCPUs (Intel Xeon), summing to 8.0 min.", "r²SCAN single point (16 atoms, 72 k-points, spin-polarised): 26 s on 4 vCPUs (Intel Xeon).", "UppASD, classical Heisenberg Monte Carlo temperature scan with the model's ground state (2 spins and 18 couplings per cell, supercells of some thousands of spins): 37 s on 16 vCPUs (AMD EPYC).", "Together these used 2.3 vCPU-hours."]}}